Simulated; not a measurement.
{"formula": "Rb2Sb2Se3S", "space_group": "P1", "property": "point defect", "of": {"defect": "Se on S's site"}, "method": {"name": "r²SCAN+rVV10 supercell at one k-point, searched from several starting structures in PBEsol, corrected for its size, and set against HSE06's band edges", "program": "VASP 6.6.1, with our DFT code for the band edges and the permittivity, and pydefect 0.10.1 for the correction"}, "notes": ["Charges from +2 to −2 were calculated, in a supercell of 48 atoms whose images lie 12.6 Å apart. There, at one mean-value k-point, away from Γ, VASP relaxed 16 defect structures with PBEsol, and then, with r²SCAN+rVV10, the best at each charge that the defect held. A relaxation stops, often at its first step in the second functional, once it is predicted to gain under 4 meV more in the first or 8 meV in the second, and that gain is counted. One that runs out of steps may have up to 50 meV left. The size correction (after Kumagai and Oba) uses a static permittivity of 5 to 32 by axis.", "An electron that might trap itself beside it wasn't sought. Only the nearest neighbours are listed, so longer bonds may be left out.", "The remaining notes are on the crystal's structure and ground state.", "The gap in r²SCAN+rVV10 is typically 20 to 30% too narrow, by our tests."], "caution": "Some of these results are doubtful; see the notes after them.", "values": {"stable_charges": null, "transition_levels": null, "formation_energy_with_fermi_level_at_valence_band_top_eV": null, "formation_energy_with_fermi_level_in_mid_gap_eV": null}, "structure": {"cell": {"a": 6.63, "b": 6.794, "c": 7.117, "alpha": 113.72, "beta": 106.92, "gamma": 93.58}, "sites": [["Rb", "1a", 0, 0, 0], ["Rb", "1a", 0.3137, 0.7146, 0.4805], ["Sb", "1a", 0.5668, 0.44, 0.9929], ["Sb", "1a", 0.7319, 0.2567, 0.4662], ["Se", "1a", 0.3674, 0.2346, 0.5242], ["Se", "1a", 0.8017, 0.6285, 0.4579], ["Se", "1a", 0.9313, 0.4637, 0.9297], ["S", "1a", 0.5105, 0.0928, 0.0101]], "relaxed_in": "r²SCAN+rVV10", "starting_structure": "a calculated one from the Open Quantum Materials Database"}, "ground_state": {"method": "r²SCAN+rVV10", "program": "our DFT code", "energy_above_hull_meV_per_atom": 21, "magnetic_order": "none"}, "notes_on_the_results": {"notes": ["The band edges are HSE06's, by our DFT code, 2.1 eV apart. Aligned by the mean electrostatic potential, HSE06's valence-band top lies 0.22 eV below r²SCAN+rVV10's, and its conduction-band bottom 0.28 eV above r²SCAN+rVV10's, whose gap is 1.64 eV with the supercell's settings. These values leave out spin–orbit coupling, which narrows the ground state's gap by 0.05 eV. Unless it is said below, a deep level stays put while those edges move, so its depth changes by that edge's shift.", "The defect's levels aren't settled, since at a charge of +2 the whole cell rearranged. Started from the same rearrangement, the perfect supercell gains nothing that matters in PBEsol, so the rearrangement is the defect's own, and reaches too far for this cell.", "The study goes on without counting those runs of the defect, so none of the numbers below is settled. That leaves no calculated state at a charge of +2, though one there may be stable. It may lie far lower, so any formation energy below may be far too high, and any charge beyond those that were calculated is a guess. The states that are counted give no level in the gap.", "At a charge of 0, it has 2 Sb at 2.56 to 2.94 Å and 3 Rb at 3.41 to 3.44 Å, where S had 2 Sb at 2.42 to 2.84 Å and 3 Rb at 3.37 Å.", "Formation energy, not settled: −0.05 eV with the Fermi level in mid-gap (−0.05 eV at the valence-band top and −0.05 eV at the conduction-band bottom), under the conditions of growth that favour the defect most, with chemical potentials, counted from the elements at 0 K, of 0.00 eV for Se and −0.11 eV for S, in equilibrium with solid RbSbS₂ from the Materials Project and solid RbSbSe₂ from the Materials Project. Where the energy is below zero, the defect would form until it had moved the Fermi level. These energies put the crystal 21 meV per atom above its competing phases of other formulas, which is within the functional's error, so it is taken as level with them, which narrows the chemical potentials' range or fixes them.", "At a charge of +2 at least one starting structure didn't settle, or rearranged the whole cell, and is left out.", "These further numbers aren't settled. A state at a charge of +2 isn't counted, since the whole cell rearranged. If it is counted, then by r²SCAN+rVV10's own states, at +2, 0, −1 and −2, the uncounted state at a charge of +2 misses being stable by 0.20 eV. At a charge of +1 the search for a trapped hole found one that is bound by 0.26 eV, but only 23% of it lies on its leading atom. The distortion that traps the hole costs 0.52 eV, so that its light would peak at 1.36 eV."], "on_the_method": {"known_error": "This sort of defect wasn't checked systematically, but donors' levels deeper than 0.1 eV were 0.4 eV from measured ones on average, and anion vacancies' 0.6 eV; formation energies were 0.5 eV off for Schottky and Frenkel pairs, nearly all in halides, and a like calculation of neutral oxygen vacancies was 0.8 eV off."}}, "run_times": {"this_property": ["Our DFT code, r²SCAN single point (8 atoms, 36 k-points): 9 s on 4 vCPUs (Intel Xeon).", "Our DFT code, r²SCAN single point (8 atoms, 150 k-points): 10 s on 16 vCPUs (Intel Xeon).", "Our DFT code, r²SCAN single point with band energies (8 atoms, 36 k-points, bands at 155 k-points): 17 s on 16 vCPUs (Intel Xeon).", "Our DFT code, r²SCAN single point with band energies, 4 runs (8 atoms): from 15 s (36 k-points, bands at 15 k-points) to 26 s (36 k-points, bands at 80 k-points) on 4 vCPUs (Intel Xeon), summing to 81 s.", "Our DFT code, HSE06 single point with band energies (8 atoms, 48 k-points, bands at 3 k-points): 3.4 min on 16 vCPUs (Intel Xeon).", "Our DFT code, r²SCAN DFPT Γ-point phonons, permittivity and Born charges with their ground state (8 atoms, 4×4×4 k-mesh, further k-points of its own for the field's response): 54 s on 16 vCPUs (AMD EPYC).", "pydefect, finite-size charge corrections, 23 runs: 1 to 3 s each on 4 vCPUs (AMD EPYC), summing to 44 s.", "Its runs, timed or not, include those on the perfect crystal, and any on an element, but not those behind its hull of competing phases."]}}